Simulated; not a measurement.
{"formula": "AgI", "space_group": "F-43m", "property": "the electronic and static permittivities, Born charges and optical vibrations at Γ", "method": {"name": "the dielectric response, starting from the crystal as relaxed in revPBE+D3", "program": "our DFT code", "run_in": "revPBE+D3", "as_run": ["Our DFT code calculated the response to a field and the vibrations at Γ by perturbation theory in revPBE+D3, for the relaxed crystal. The k-mesh may be coarse for the vibrations. It wasn't refined further, since a small error in their forces would change the static permittivity by under 4%."], "by_quantity": ["birefringence: revPBE+D3, of the electrons alone, at long wavelengths; in size", "refractive index: revPBE+D3, of the electrons alone, at long wavelengths"], "in_general": "Perturbation theory gives the electronic permittivity and, except in most magnets, the Born charges. Where it can't take the ground state's functional, another stands in. Harmonic vibrations give the ions' part. Against measurements, r²SCAN's electronic permittivity was typically 5% off (HSE06's 2%), at worst 31% high or 66% low, and the top frequency 3%. Across 120 crystals, r²SCAN's static permittivity was typically 4% off below 20, and 21% above. Our DFT code gives the electrons' response and force constants. A repeat uses VASP. Our own scripts take slopes where runs give only forces or Berry phases, impose symmetry and sum rules, find the modes, and apply Gonze and Lee's formulas.", "caveats": ["In our tests r²SCAN's ε∞ was 7% above measurement in GaAs, but 29% in Cu₂O, whose band edge has d states."]}, "notes": ["Our DFT code calculated the response to a field and the vibrations at Γ by perturbation theory in revPBE+D3, for the relaxed crystal. The k-mesh may be coarse for the vibrations. It wasn't refined further, since a small error in their forces would change the static permittivity by under 4%."], "caution": "Some of these results are doubtful; see the notes after them.", "structure": {"cell": {"a": 6.479}, "sites": [["Ag", "4a", 0, 0, 0], ["I", "4c", 0.25, 0.25, 0.25]], "relaxed_in": "revPBE+D3", "starting_structure": "a measured one from the Crystallography Open Database"}, "values": {"electronic_permittivity": 5.17, "static_permittivity": 6.7, "refractive_index": 2.274, "birefringence": 0, "lowest_optical_vibration_at_Γ_in_cm⁻¹": 109, "highest_vibration_at_Γ_without_the_longitudinal_shift_in_cm⁻¹": 109, "highest_vibration_at_Γ_with_the_longitudinal_shift_in_cm⁻¹": 124}, "notes_on_the_results": {"notes": ["Electronic permittivity ε∞, with the ions held: 5.17. Well below the gap and above the vibrations, the mean gives a refractive index of 2.274. In revPBE+D3, whose gaps are usually too narrow, the least direct gap is only 1.49 eV, so the index and the figures that follow from it may be too large. In our tests r²SCAN's ε∞ was 7% above measurement in GaAs, but 29% in Cu₂O, whose band edge has d states.", "Born charges in e, as means over directions: Ag +1.21, I −1.21.", "Static permittivity, with the ions free and the cell held: 6.70. The ions' part comes from the vibration at 109 cm⁻¹, whose kinetic energy is 54% Ag and 46% I.", "Optical vibrations at Γ, without the longitudinal shift, in cm⁻¹: 109* (×3). Those marked * are infrared-active. With the field that a long polar wave brings, the highest frequency in any direction is 124 cm⁻¹."], "on_the_method": {"caveats": ["In revPBE+D3, whose gaps are usually too narrow, the least direct gap is only 1.49 eV, so the index and the figures that follow from it may be too large."]}}, "run_times": {"this_calculation": ["Our DFT code, revPBE+D3 DFPT Γ-point phonons, permittivity and Born charges with their ground state (2 atoms, 7×7×7 k-mesh, 8×8×8 k-mesh for the field's response in a reduced basis): 17 s on 4 vCPUs (AMD EPYC)."]}}